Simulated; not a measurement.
{"formula": "AgGaSnSe4", "space_group": "I-4", "property": "lattice thermal conductivity", "of": {"temperature_K": 300}, "method": {"name": "the phonons' Boltzmann equation with three-phonon, four-phonon and isotope scattering, and wave-like tunnelling between branches, on forces from r²SCAN+rVV10", "program": "The DFT code, phono3py 4.13 and FourPhonon 1.3, with our own scripts for the force constants", "known_error": "In our test of r²SCAN near 300 K on 44 crystals that are bonded in three dimensions, it lay typically 13% above single crystals' measured values and 50% above polycrystals', and one in ten was off by a factor of 2."}, "notes": ["The crystal is taken as perfectly ordered, and any mixing of its elements on one kind of site, as in a solid solution, would usually lower the conductivity, and greatly if their masses differ widely.", "The conductivity is a mean over directions, for the perfect lattice as it is at 0 K, whether or not that survives to this temperature.", "The force constants were fitted to the forces in 206 randomly displaced supercells, with Born charges found by perturbation theory with r²SCAN.", "The strongest bonds set the cubic forces' share, which says little of a loosely held atom.", "The carriers' medians are weighted by the heat that each mode carries, and that of the free path needn't be the product of the other two. These medians follow whichever modes still carry the heat, so more scattering can raise them.", "Branches are counted from the lowest at each wavevector.", "The phonons' mesh has 1,694 wavevectors, and a listed mode's share of the heat is that of all its equivalent wavevectors together. The modes nearest Γ also stand for the longer waves that the mesh misses, so their shares, and those of the lowest frequencies, depend on the mesh. The four-phonon rates are sampled at random, so the lifetime and share of a mode that is scattered mostly that way can be far off.", "Tunnelling between branches is in the conductivity, and is left out of the shares of the heat and of the medians.", "Wavevectors q are in the reciprocal axes of the conventional cell.", "The values leave out spin–orbit coupling.", "The remaining notes are on the crystal's structure and ground state.", "r²SCAN+rVV10 puts Cu's and Ag's filled d levels too high, so such a compound's gap is typically 0.6 to 1.1 eV too narrow, and can close."], "structure": {"cell": {"a": 5.878, "c": 10.817}, "sites": [["Ag", "2a", 0, 0, 0], ["Ga", "2c", 0, 0.5, 0.25], ["Sn", "2b", 0, 0, 0.5], ["Se", "8g", 0.2379, 0.2498, 0.6432]], "relaxed_in": "r²SCAN+rVV10", "starting_structure": "a calculated one from the Materials Project"}, "values": {"conductivity_W_per_m_K": 2.1, "conductivity_by_axis_W_per_m_K": {"a": 2.0, "b": 2.0, "c": 2.2}, "isotopically_pure_conductivity_W_per_m_K": 2.1, "conductivity_in_100_nm_grains_W_per_m_K": 1.2, "conductivity_by_axis_within_one_100_nm_grain_W_per_m_K": {"a": 1.2, "b": 1.2, "c": 1.4}, "frequency_below_which_heat_is_carried_in_100_nm_grains_cm-1": {"50%": 31, "90%": 65}, "percent_of_heat_by_the_lowest_three_branches_in_100_nm_grains": 79, "lattice_thermal_diffusivity_mm2_per_s": 1.4, "isochoric_heat_capacity_MJ_per_m3_K": 1.48, "heat_carriers": {"median_free_path_nm": 62, "median_speed_km_per_s": 1.5, "median_lifetime_ps": 34, "percent_of_heat_capacity_that_carries_half_the_heat": 0.68}, "frequency_below_which_heat_is_carried_cm-1": {"50%": 24, "90%": 54}, "percent_of_heat_by_frequency_cm-1": {"0 to 10": 9, "10 to 20": 26, "20 to 30": 30, "30 to 40": 18, "40 to 50": 5, "50 to 60": 4, "60 to 70": 4, "over 70": 4}, "percent_of_heat_by_branch": {"1": 38, "2": 26, "3": 23, "4": 2, "5": 3, "6": 4, "7 to 21": 4}, "modes_that_carry_the_most_heat": [{"branch": 3, "at": "q = (1/11, 0, 0)", "equivalent_wavevectors": 4, "frequency_cm-1": 15, "speed_km_per_s": 2.9, "lifetime_ps": 93, "percent_of_heat": 3.9}, {"branch": 1, "at": "q = (1/11, 0, 0)", "equivalent_wavevectors": 4, "frequency_cm-1": 9, "speed_km_per_s": 1.7, "lifetime_ps": 260, "percent_of_heat": 3.8}, {"branch": 3, "at": "q = (1/11, 0, 1/7)", "equivalent_wavevectors": 8, "frequency_cm-1": 23, "speed_km_per_s": 3.2, "lifetime_ps": 40, "percent_of_heat": 3.4}, {"branch": 3, "at": "q = (0, 0, 1/7)", "equivalent_wavevectors": 2, "frequency_cm-1": 14, "speed_km_per_s": 3.1, "lifetime_ps": 170, "percent_of_heat": 3.2}, {"branch": 1, "at": "q = (1/11, 0, 1/7)", "equivalent_wavevectors": 8, "frequency_cm-1": 9, "speed_km_per_s": 1.3, "lifetime_ps": 220, "percent_of_heat": 3.1}, {"branch": 1, "at": "q = (1/11, 1/11, 1/7)", "equivalent_wavevectors": 8, "frequency_cm-1": 12, "speed_km_per_s": 1.8, "lifetime_ps": 110, "percent_of_heat": 2.6}, {"branch": 2, "at": "q = (1/11, 0, 1/7)", "equivalent_wavevectors": 8, "frequency_cm-1": 14, "speed_km_per_s": 2.0, "lifetime_ps": 76, "percent_of_heat": 2.5}, {"branch": 2, "at": "q = (1/11, 0, 0)", "equivalent_wavevectors": 4, "frequency_cm-1": 11, "speed_km_per_s": 2.0, "lifetime_ps": 100, "percent_of_heat": 2.2}], "heat_capacity_weighted_anharmonic_linewidth_percent_of_frequency": 2.0, "cubic_forces_at_classical_thermal_displacements_percent_of_harmonic": 20, "four_phonon_percent_of_heat_carrying_phonons_scattering": 20, "tunnelling_percent_of_conductivity": 3}, "ground_state": {"method": "r²SCAN+rVV10", "program": "dft", "energy_above_hull_meV_per_atom": 11, "magnetic_order": "none"}, "notes_on_the_results": {"notes": ["The conductivity would be 27% higher without four-phonon scattering, and 1% lower in the relaxation-time approximation.", "Our own correction for the longest sound waves, which phono3py's mesh samples poorly, gives 13% of the conductivity.", "The grains' walls are taken to scatter every phonon. The conductivity in grains includes 0.06 W/(m K) of tunnelling, which was calculated again with the walls' scattering added to the modes' widths. The values by axis within one grain include tunnelling.", "By the fitted force constants, the lowest optical mode at Γ is 46 cm⁻¹, moving the atoms mostly perpendicular to c, with 46% of its kinetic energy on Ag and 44% on Se; and the lowest mode of the waves that double the cell, at q = (1/2, 0, 1/2), is 33 cm⁻¹, with 47% of its kinetic energy on Se, 23% on Ag, 18% on Sn and 12% on Ga. Under 40 cm⁻¹ the fit can be off by tens of cm⁻¹, and can hide a weak instability. A mode can be low because its atoms are heavy, so these shares needn't show which atom is held most loosely.", "A separate calculation of its harmonic spectrum, by frozen waves, found no imaginary mode at its own wavevectors."]}, "run_times": {"this_property": ["Drawing of randomly displaced supercells: 2 s on 4 vCPUs (AMD EPYC).", "r²SCAN+rVV10 single point, 154 runs: from 5 s (28 atoms, 9 k-points) to 26 s (35 atoms, 16 k-points) on 16 vCPUs, summing to 29 min.", "r²SCAN+rVV10 single point, 56 runs: from 13 s (21 atoms, 12 k-points) to 61 s (28 atoms, 2×2×2 k-mesh) on 4 vCPUs (AMD EPYC), summing to 21 min.", "r²SCAN DFPT permittivity and Born charges with their ground state (7 atoms, 128 k-points, 432-point k-mesh for the density and further k-points of its own for the field's response): 45 s on 16 vCPUs (AMD EPYC).", "phono3py and FourPhonon, phonon Boltzmann transport with three-phonon scattering and randomly sampled four-phonon processes, after a fit of force constants to given forces (7 atoms, 1,694 three-phonon q-points): 5.5 min on 16 vCPUs (AMD EPYC).", "Together these used 11 vCPU-hours."]}}